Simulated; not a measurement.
{"formula": "Zr2Mn3", "space_group": "Fdd2", "property": "plasma frequency and Fermi velocity", "method": {"name": "r²SCAN", "program": "The DFT code and BoltzTraP2 26.3.1", "known_error": "In our tests on 28 metals, its plasma frequencies missed the measured ones by 13% in the median and were mostly too high, most of all in the magnets Fe and FeSn, at 1.7 and 2.6 times the measured."}, "notes": ["BoltzTraP2 interpolated the bands from 587 irreducible k-points. The sums over the Fermi surface are at 300 K, without spin–orbit coupling. The plasma frequency is Drude's, unscreened. All electrons are taken to have one mean free path λ, which isn't calculated. Correlations that make electrons heavier are left out.", "These are the figures of the magnetic order that is given, and can change much with that order.", "The remaining notes are on the crystal's structure and ground state.", "r²SCAN can give a metal moments that are too large, or that the real one lacks, and can choose the wrong order.", "r²SCAN's large moments on Mn made several metals' volumes over 5% too large in our tests."], "caution": "The crystal's structure or ground state is in some doubt; see the notes after the results.", "structure": {"cell": {"a": 9.647, "b": 13.755, "c": 5.43}, "sites": [["Zr", "16b", 0.0723, 0.1953, 0], ["Mn", "8a", 0, 0, 0.1424], ["Mn", "16b", 0.0717, 0.1163, 0.5076]], "relaxed_in": "r²SCAN", "starting_structure": "a calculated one from the Alexandria database"}, "values": {"plasma_frequency_eV": 2.02, "rms_fermi_velocity_1e5_m_per_s": 1.87, "resistivity_times_mean_free_path_1e-16_ohm_m2": 24.3, "lowest_plasma_frequency_eV": 1.77, "highest_plasma_frequency_eV": 2.28, "resistivity_times_mean_free_path_along_best_axis_1e-16_ohm_m2": 19.5, "resistivity_times_mean_free_path_along_worst_axis_1e-16_ohm_m2": 30.9, "spin_polarisation_of_current_percent": 30}, "ground_state": {"method": "r²SCAN", "program": "dft", "energy_above_hull_meV_per_atom": 108, "magnetic_order": "ferrimagnetic"}, "notes_on_the_results": {"notes": ["The plasma frequency is 2.28 eV along c, 1.97 along a and 1.77 along b, with a root mean square of 2.02.", "The resistivity times λ is 19.5 × 10⁻¹⁶ Ω m² along c, 25.1 along a and 30.9 along b, with a harmonic mean of 24.3.", "The mean plasma frequency is 1.63 eV for the majority spin and 1.19 eV for the minority spin, which add in squares. In these sums the two spins have 0.43 and 0.37 states per eV and atom, with root-mean-square velocities of 2.06 and 1.63 × 10⁵ m/s. With one relaxation time, the current's spin polarisation is 30%, in favour of the majority spin.", "The remaining notes are on the crystal's structure and ground state.", "The crystal's relaxation moved far from the starting structure."]}, "run_times": {"this_property": ["r²SCAN single point with band energies, 6 runs (10 atoms, 500 k-points, spin-polarised): from 53 s (bands at 293 k-points) to 2.0 min (bands at 320 k-points) on 16 vCPUs (Intel Xeon), summing to 7.6 min.", "BoltzTraP2, band interpolation and Boltzmann transport, 3 runs (10 atoms): from 6 s (13 bands, 90 irreducible k-points) to 8 s (14 bands, 587 irreducible k-points) on 4 vCPUs (AMD EPYC), summing to 20 s.", "Together these used 2.0 vCPU-hours."]}}